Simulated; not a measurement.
{"formula": "Ba2ScTaO6", "space_group": "Fm-3m", "property": "vacancy", "of": {"defect": "Ta vacancy", "charge": 0}, "method": {"name": "r²SCAN supercell, relaxed in a fixed cell", "program": "dft", "known_error": "In 25 pure metals the vacancy's energy was 0.3 eV from the measured one on average and up to 1.1 eV off, and five vacancies other than O's in compounds with a gap were 0.2 to 1.1 eV too low; no alloy or metallic compound was checked, and of magnetic compounds only two oxides, whose O vacancies were 0.3 and 0.9 eV too high."}, "notes": ["It is in a supercell of 60 atoms that repeats every 10.1 Å.", "In the compound the chemical potential of Ta is at most its element's, and wherever it is lower, the vacancy costs less by as much.", "Only the neutral defect was calculated, though in a crystal with a gap a charged one may cost less.", "The values leave out spin–orbit coupling.", "The remaining notes are on the crystal's structure and ground state.", "In a wide-gap oxide of Ti, V, Nb, Ta, Mo or W, the gap in r²SCAN is typically 0 to 15% below the measured edge of absorption, by our tests."], "caution": "Some of these results are doubtful; see the notes after them.", "structure": {"cell": {"a": 8.237}, "sites": [["Ba", "8c", 0.25, 0.25, 0.25], ["Sc", "4a", 0, 0, 0], ["Ta", "4b", 0.5, 0.5, 0.5], ["O", "24e", 0.2574, 0, 0]], "relaxed_in": "r²SCAN", "starting_structure": "a calculated one from the Materials Project"}, "values": {"formation_energy_with_its_atom_put_in_its_element_eV": 17.2, "the_same_with_no_atom_moved_eV": 20.13, "element_as": "bcc Ta (space group Im-3m)", "change_of_net_moment_muB": 1.0}, "ground_state": {"method": "r²SCAN", "program": "dft", "energy_above_hull_meV_per_atom": 0, "magnetic_order": "none"}, "notes_on_the_results": {"notes": ["Relaxing moves the nearest atoms: 6 O by between 1.08 Å inwards and 0.21 Å outwards. That counts only the distance from the site, and the whole move is up to 1.65 Å. The distances that shorten by 0.4 Å or more, to under 3.6 Å, are 2 O–O from 2.83 to 1.36 Å, 1 Ba–O from 4.99 to 3.40 Å, 1 O–O from 2.83 to 2.25 Å and 1 O–O from 4.00 to 2.82 Å.", "The crystal's gap in r²SCAN is 3.63 eV, and the vacancy leaves 3.0 electrons in it, about 0.3 eV above the valence band, and 1.0 empty states in it, about 0.7 eV above the valence band. Further filled levels lie up to about 0.2 eV above the valence band.", "Many real oxides, nitrides and halides trap a hole on one or two anions beside a cation's vacancy, and a functional without exact exchange tends to spread it. So such a vacancy's empty levels may lie much deeper in the gap, and nothing here shows that it is a shallow acceptor.", "One Ba lies 6.8 Å away, about as far as the supercell reaches, yet its bond to one O, which is 4.6 Å from the defect, goes from 2.91 to 3.03 Å. So the distortion may be that of the defect and its copies together, and a lone one's may differ. A learned potential (PET-OMat) gave DFT its first guess. It also pushed the atoms around this vacancy to look for other minima, and the lowest that it reached in that way led DFT to the form that counts. Such a search can miss a still lower one. Four further starting structures for DFT had a new bond or two between the vacancy's anions, or one anion moved into the empty site. Those gave no clearly lower form. Also relaxed: the same site from a starting structure with bonded anions, 0.83 eV higher (its largest move is O's 1.23 Å, its shortest new contact is O–O at 1.40 Å and its highest filled level lies about 1.0 eV above the valence band); the same site from a starting structure with bonded anions, 1.10 eV higher (its largest move is O's 0.83 Å, its shortest new contact is O–O at 1.41 Å and its highest filled level lies about 1.0 eV above the valence band); the same site from the undistorted crystal, 2.13 eV higher (its largest move is O's 0.22 Å)."]}, "run_times": {"this_property": ["The learned potential PET-OMat, relaxations of a supercell with a vacancy (59 atoms, 1 defect position): 45 s on 16 vCPUs (AMD EPYC).", "r²SCAN relaxation in a fixed cell, 13 runs (8 k-points): from 32 s (60 atoms, 6 steps) to 2.3 min (59 atoms, 17 steps) on 16 vCPUs (Intel Xeon), summing to 14 min.", "r²SCAN single point, 15 runs (59 atoms, spin-polarised): from 22 s to 3.6 min (both of those: 8 k-points) on 16 vCPUs, summing to 13 min.", "r²SCAN single point, 2 runs (10 atoms): 7 s (48 k-points) and 26 s (162 k-points) on 4 vCPUs (Intel Xeon).", "Together these used 7.5 vCPU-hours.", "Its runs, timed or not, include those on the perfect crystal, but not any shared ones behind its element's energy."]}}